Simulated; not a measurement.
{"formula": "Al2Si2O7", "space_group": "C2/m", "property": "point defect", "of": {"defect": "N on O's site", "site": ["O", "4i", 0.413, 0, 0.7333]}, "method": {"name": "r²SCAN supercell at one k-point, searched from several starting structures in PBEsol, corrected for its size, and set against HSE06's band edges", "program": "VASP 6.6.1, with our DFT code for the band edges and the permittivity, and pydefect 0.10.1 for the correction", "known_error": "Twenty-four acceptors' levels were 0.26 eV from measured ones on average, and mostly too deep; formation energies were 0.5 eV off for Schottky and Frenkel pairs, nearly all in halides, and a like calculation of neutral oxygen vacancies was 0.8 eV off."}, "notes": ["Only the nearest neighbours are listed, so longer bonds may be left out.", "The remaining notes are on the crystal's structure and ground state.", "The gap in r²SCAN is typically 20 to 30% too narrow, by our tests."], "caution": "Some of these results are doubtful; see the notes after them.", "structure": {"cell": {"a": 6.014, "b": 7.963, "c": 4.63, "beta": 104.07}, "sites": [["Al", "4g", 0, 0.3137, 0], ["Si", "4i", 0.233, 0, 0.4004], ["O", "2c", 0, 0, 0.5], ["O", "4i", 0.413, 0, 0.7333], ["O", "8j", 0.2307, 0.1702, 0.2038]], "relaxed_in": "r²SCAN", "starting_structure": "a calculated one from the Open Quantum Materials Database"}, "values": {"stable_charges": null, "transition_levels": null, "formation_energy_with_fermi_level_at_valence_band_top_eV": null, "formation_energy_with_fermi_level_in_mid_gap_eV": null}, "ground_state": {"method": "r²SCAN", "program": "our DFT code", "energy_above_hull_meV_per_atom": 81, "magnetic_order": "none"}, "notes_on_the_results": {"notes": ["The perfect crystal gains by a distortion that a defect or a carrier set off in another calculation, so it is probably unstable at 0 K, and these numbers are for the undistorted form.", "Charges from +3 to −1 were calculated, in a supercell of 88 atoms whose images lie 9.7 Å apart. There, at one mean-value k-point, away from Γ, VASP relaxed 17 defect structures with PBEsol, and then, with r²SCAN, the best at each charge that the defect held. A relaxation stops, often at its first step in the second functional, once it is predicted to gain under 4 meV more in the first or 8 meV in the second, and that gain is counted. One that runs out of steps may have up to 50 meV left. The size correction (after Kumagai and Oba) uses a static permittivity of 7.7 to 18.7 by axis. Of three sites it is on the one that is lowest at a charge of −1, by 0.66 and 1.41 eV in PBEsol. Its other charges were started only there, and on another site its levels may differ.", "The band edges are HSE06's, by our DFT code, 7.3 eV apart. Aligned by the mean electrostatic potential, HSE06's valence-band top lies 0.89 eV below r²SCAN's, and its conduction-band bottom 0.18 eV above r²SCAN's, whose gap is 6.23 eV with the supercell's settings. Unless it is said below, a deep level stays put while those edges move, so its depth changes by that edge's shift.", "The defect's levels aren't settled, since at a charge of +3 the whole cell rearranged. Started from the same rearrangement, the perfect supercell gains nothing that matters in PBEsol, so the rearrangement is the defect's own, and reaches too far for this cell.", "The study goes on without counting those runs of the defect, so none of the numbers below is settled. As the Fermi level rises through the gap, the defect's charge goes from +3 to +1, then 0, then −1. (+3/+1) lies 1.48 eV above the valence-band top and 5.82 eV below the conduction-band bottom. It takes more than one electron at once (negative U), and there the charge +2 lies 0.22 eV higher. (+1/0) lies 1.97 eV above the valence-band top and 5.33 eV below the conduction-band bottom. (0/−1) lies 2.62 eV above the valence-band top and 4.68 eV below the conduction-band bottom. A missing state could only deepen the acceptor level.", "At a charge of −1, it has 2 Si at 1.68 to 1.88 Å and 2 Al at 1.92 Å, where O had 1 Si at 1.65 Å and 2 Al at 1.92 Å. At a charge of 0, with one unpaired electron and 71% of the atoms' spin on one N, it has 1 Si at 1.73 Å and 2 Al at 1.93 Å, where O had 1 Si at 1.65 Å and 2 Al at 1.92 Å. At a charge of +1, it has 1 O at 1.59 Å, 1 Si at 1.74 Å and 2 Al at 2.02 Å, where O had 1 Si at 1.65 Å and 2 Al at 1.92 Å, and lies 0.4 Å off the site. At a charge of +3, it has 1 O at 1.26 Å and 1 Al at 2.04 Å, where O had 1 Si at 1.65 Å and 2 Al at 1.92 Å (of which 1 Al is now 2.74 Å away and 1 Si is now 2.04 Å away), and lies 0.6 Å off the site, and one O atom has moved 1.3 Å towards the defect's site.", "Formation energy, not settled: 1.15 eV with the Fermi level in mid-gap (−2.74 eV at the valence-band top and −2.50 eV at the conduction-band bottom), under the conditions of growth that favour the defect most, with chemical potentials, counted from the elements at 0 K, of −1.03 eV for N and −3.68 eV for O, in equilibrium with N₂ gas at 1000 K and 1 bar, solid SiO₂ from the Materials Project and solid Si₂ON₂ from the Materials Project. Where the energy is below zero, the defect would form until it had moved the Fermi level. These energies put the crystal 81 meV per atom above its competing phases of other formulas, so it is taken as level with them, which narrows the chemical potentials' range or fixes them.", "At a charge of 0 the defect can capture an electron from the conduction-band bottom, which frees 4.68 eV. Its luminescence isn't settled, since its levels aren't, so these numbers are only for information. The atoms then move, by 9.2 amu^½ Å in mass-weighted distance, and give 2.47 eV to phonons, so the emission peaks at 2.21 eV. Of that relaxation, 0.56 eV is the correction for the cell's size, mostly for the ions' polarisation beyond it. The motion and its forces are only those within the cell. By the forces that set off that motion, the phonons' mean energy is 65 meV, and so the Huang–Rhys factor is 38. That makes the band 0.95 eV wide at half its height in the cold, and 1.02 eV at 300 K. The two states' parabolas cross 0.49 eV up, which is the classical barrier to capture without light. Any error in HSE06's gap passes into these energies.", "At a charge of +3 and +2 at least one starting structure didn't settle, or rearranged the whole cell, and is left out.", "These further numbers aren't settled. Another state at a charge of +3 isn't counted, since the whole cell rearranged. If it is counted, then by r²SCAN's own states, at +3, +2, +1, 0 and −1, (+3/+1) lies 1.76 eV above the valence-band top.", "The remaining notes are on the crystal's structure and ground state.", "Another structure of this formula, one from the Materials Project in space group C2/c, lies 73 meV per atom below the crystal."]}, "run_times": {"this_property": ["Our DFT code, r²SCAN single point (11 atoms, 80 k-points): 5 s on 4 vCPUs (AMD EPYC).", "Our DFT code, HSE06 single point with band energies (11 atoms, 48 k-points, bands at 1 k-point): 17 s on 16 vCPUs (AMD EPYC).", "Our DFT code, r²SCAN single point with band energies (11 atoms, 192 k-points, bands at 4 k-points): 8 s on 4 vCPUs (AMD EPYC).", "Our DFT code, r²SCAN DFPT Γ-point phonons, permittivity and Born charges with their ground state (11 atoms, 80 k-points, further k-points of its own for the field's response): 12 s on 16 vCPUs (AMD EPYC).", "pydefect, finite-size charge corrections, 22 runs: 2 to 3 s each on 4 vCPUs, summing to 47 s.", "Its runs, timed or not, include those on the perfect crystal, and any on an element, but not those behind its hull of competing phases."]}}